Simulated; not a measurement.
{"formula": "Ti5Si3", "space_group": "P6_3/mcm", "property": "dilute substitutional solute", "of": {"solute": "Y"}, "method": {"name": "r²SCAN supercell, relaxed in a fixed cell and corrected for its strain", "program": "dft", "known_error": "In pure non-magnetic metals, plain r²SCAN missed 22 measured heats of solution by 0.13 eV on average and up to 0.5, 32 changes of volume by 0.6 Å³ and up to 3.8, with transition metals' the worst, and 18 bindings with a vacancy by 0.07 eV and up to 0.2, and all three heats at saturation were 0.3 to 0.7 eV too high; no compound was checked."}, "notes": ["One atom of Y took the place of one of Ti or Si in a supercell of 96 atoms that repeats every 10.2 Å, and the atoms were relaxed in the fixed cell. Each of three unlike sites was calculated.", "No site between the atoms was calculated. Each relaxation kept its starting symmetry, so a lower form with less would have been missed. Zero-point motion and the entropy of vibrations are left out.", "An element's sites are numbered in the order in which the structure lists them."], "caution": "Some of these results are doubtful; see the notes after them.", "values": {"replaces": "Ti", "site": ["Ti", "6g", 0.2506, 0, 0.25], "heat_of_solution_from_its_element_eV": 0.22, "chemical_potential_of_the_replaced_atom_for_that_heat_from_its_element_eV": -0.71, "heat_of_solution_at_saturation_eV": 0.9, "change_of_volume_Å3_per_solute_atom": 11.5}, "structure": {"cell": {"a": 7.445, "c": 5.112}, "sites": [["Ti", "4d", "1/3", "2/3", 0], ["Ti", "6g", 0.2506, 0, 0.25], ["Si", "6g", 0.6081, 0, 0.25]], "relaxed_in": "r²SCAN", "starting_structure": "a measured one from the Crystallography Open Database"}, "ground_state": {"method": "r²SCAN", "program": "dft", "energy_above_hull_meV_per_atom": 0, "magnetic_order": "none"}, "notes_on_the_results": {"notes": ["Its heat of solution on Ti2 is 0.22 eV, counted from hcp Y (space group P6_3/mmc, ferromagnetic in r²SCAN, unlike the real metal; the moments lower it by about 40 meV per atom). That is for the growth of the host that favours the solute most, with a chemical potential, counted from the element at 0 K, of −0.71 eV for Ti, in equilibrium with solid Ti₅Si₄ from the Materials Project. It would be 1.80 eV on Ti1 and 3.42 eV on Si, in the growth that favours each. At saturation the heat on Ti2 is 0.90 eV, with chemical potentials, counted from the elements at 0 K, of −0.44 eV for Y and −0.46 eV for Ti, in equilibrium with solid Y₅Si₃ from the Materials Project. The higher that is, the less dissolves.", "Relaxing moves the nearest atoms: 5 Si by 0.02 to 0.14 Å outwards. By the cell's stress and the host's bulk modulus, each atom of Y would swell the crystal by 11.5 Å³, or 75% of a mean atom's volume. For the fixed cell's strain, 0.03 eV has been taken off its energy there. For so large a misfit, larger cells changed the heats by up to 0.2 eV in our tests. No moment was put on the solute."]}, "run_times": {"this_property": ["Choice of a supercell: 2 s on 16 vCPUs (Intel Xeon).", "r²SCAN single point, 8 runs: from 11 s (16 atoms, 900 k-points) to 7.0 min (96 atoms, 3×3×3 k-mesh, spin-polarised) on 16 vCPUs (AMD EPYC), summing to 26 min.", "r²SCAN single point (96 atoms, 150 k-points, spin-polarised): 13 min on 32 vCPUs (AMD EPYC).", "r²SCAN relaxation in a fixed cell, 7 runs (96 atoms, 3×3×3 k-mesh): from 1.7 min (4 steps) to 11 min (spin-polarised, 6 steps) on 16 vCPUs (AMD EPYC), summing to 23 min.", "Together these used 20 vCPU-hours.", "Its runs, timed or not, include those on the perfect crystal, but not any shared ones behind its elements' energies and its competing phases."]}}